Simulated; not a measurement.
{"formula": "ZrSe2", "space_group": "P2_1/m", "property": "Bader charges", "method": {"name": "r²SCAN, with Bader's analysis of the density", "program": "our DFT code", "known_error": "In our tests on over 100 crystals, our DFT code's and VASP's mean charges of an element differed by 0.01 e in the median, and by about 0.3 e at most, in perchlorates, where our DFT code's match a calculation with all the electrons."}, "notes": ["Sites are numbered by element in the order of the structure's list, and are given only where an element's atoms differ by 0.05 e or more.", "A Bader charge is not an oxidation state: in a salt it's usually smaller, and in an alloy it also counts how the atoms share the space.", "Our own script averages the atoms' charges, and gives any maximum of the density on a bond between two like atoms of a non-metal or metalloid to those atoms."], "structure": {"cell": {"a": 5.414, "b": 3.97, "c": 6.935, "beta": 107.93}, "sites": [["Zr", "2e", 0.1346, 0.25, 0.2737], ["Se", "2e", 0.7232, 0.25, 0.4308], ["Se", "2e", 0.7281, 0.25, 0.9352]], "relaxed_in": "r²SCAN", "starting_structure": "a calculated one from the Alexandria database"}, "values": {"mean_charges_e": {"Zr": 2.01, "Se": -1.01}, "charges_of_unlike_sites_e": {"Se1": -1.05, "Se2": -0.96}, "mean_basin_volumes_Å3": {"Zr": 13.8, "Se": 28.5}}, "ground_state": {"method": "r²SCAN", "program": "our DFT code", "energy_above_hull_meV_per_atom": 72, "magnetic_order": "none"}, "notes_on_the_results": {"notes": ["The remaining notes are on the crystal's structure and ground state.", "The crystal lies 72 meV per atom above another structure of this formula, one from the Materials Project in space group P-3m1.", "At its size, the gap in r²SCAN is typically 20 to 40% too narrow, by our tests, and can be under half the real one."]}, "run_times": {"this_property": ["Our DFT code, r²SCAN single point with Bader charges (6 atoms, 270 k-points): 20 s on 4 vCPUs (AMD EPYC)."]}}